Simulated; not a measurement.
{"formula": "Ca5Al2Si3O14", "space_group": "C2/c", "property": "band gap under pressure", "method": {"name": "r²SCAN, from cells of slightly less and more volume with the shape and atoms relaxed, at 0 K", "program": "dft", "known_error": "In our tests of r²SCAN on nine mostly stiff crystals without moments, the gap's dE/d ln V was on average 1.0 eV from the measured one and its dE/dP 7 meV per GPa, though a soft crystal's error per GPa can be many times that."}, "notes": ["The remaining notes are on the crystal's structure and ground state.", "The gap in r²SCAN is typically 20 to 30% too narrow, by our tests."], "caution": "Some of these results are doubtful; see the notes after them.", "values": {"gap_slope_with_pressure_meV_per_GPa": null, "gap_slope_with_log_volume_eV": null, "least_direct_gap_slope_with_log_volume_eV": null, "hydrostatic_bulk_modulus_GPa": 172}, "structure": {"cell": {"a": 9.044, "b": 5.173, "c": 21.584, "beta": 97.98}, "sites": [["Ca", "4e", 0, 0.1865, 0.25], ["Ca", "8f", 0.096, 0.2501, 0.5403], ["Ca", "8f", 0.2057, 0.2555, 0.861], ["Al", "8f", 0.0518, 0.245, 0.4018], ["Si", "4c", 0.25, 0.25, 0], ["Si", "8f", 0.1428, 0.2622, 0.684], ["O", "8f", 0.0371, 0.0357, 0.6477], ["O", "8f", 0.0626, 0.4652, 0.1605], ["O", "8f", 0.1035, 0.2243, 0.0487], ["O", "8f", 0.135, 0.4726, 0.9485], ["O", "8f", 0.1632, 0.2053, 0.7569], ["O", "8f", 0.1721, 0.0145, 0.4536], ["O", "8f", 0.2, 0.2547, 0.3453]], "relaxed_in": "r²SCAN", "starting_structure": "a calculated one from the Materials Cloud three-dimensional crystals database, as copied in the data set Massive Atomic Diversity"}, "ground_state": {"method": "r²SCAN", "program": "dft", "energy_above_hull_meV_per_atom": 57, "band_gap_eV": 5.57, "magnetic_order": "none"}, "notes_on_the_results": {"notes": ["With 2% less and more volume (steps of 0.02 in ln V), and the shape and atoms relaxed, the pressure changes by +3.60 and −3.29 GPa, which is a bulk modulus of 172 GPa. Each 1% of volume changes a by 0.34%, b by 0.34% and c by 0.33%, and the angles too.", "The r²SCAN gap changes by +97 meV when squeezed and by −108 meV when stretched. Those make no single slope. The squeezed side alone gives a dE/d ln V of −4.87 eV and the stretched side −5.39, and neither counts as a result.", "The least direct gap changes by +97 meV when squeezed and by −108 meV when stretched. Those make no single slope. The squeezed side alone gives a dE/d ln V of −4.87 eV and the stretched side −5.39, and neither counts as a result."]}, "run_times": {"this_property": ["r²SCAN relaxation in a fixed cell, 7 runs (48 atoms, 80 k-points): from 27 s (1 step) to 3.5 min (7 steps) on 16 vCPUs (AMD EPYC), summing to 8.1 min.", "r²SCAN single point with band energies, 3 runs (48 atoms, 25 k-points, bands at 30 k-points): 19 to 22 s each on 16 vCPUs (AMD EPYC), summing to 60 s.", "Together these used 2.4 vCPU-hours."]}}